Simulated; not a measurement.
{"formula": "Ba3SmRu2O9", "space_group": "P6_3/mmc", "property": "a calculation that gave no result", "of": {"calculation": "the electrons' response", "settings": {"functional": "hse06"}}, "method": {"name": "the electrons' response in HSE06, for the crystal as relaxed in r²SCAN", "program": "our DFT code"}, "notes": ["The remaining notes are on the crystal's structure and ground state.", "Sm is calculated as trivalent, with its 4f electrons held in the core, so their moment and levels are left out. Its PAW file is pslibrary's, regenerated with an added f projector that was set by agreement with VASP.", "Sm's empty 4f level may really lie below the conduction band, and narrow the gap.", "r²SCAN can choose the wrong magnetic order, or give one to a crystal that really has none."], "caution": "The crystal's structure or ground state is in some doubt; see the notes after the results.", "structure": {"cell": {"a": 5.942, "c": 14.7}, "sites": [["Ba", "2b", 0, 0, 0.25], ["Ba", "4f", "1/3", "2/3", 0.1032], ["Sm", "2a", 0, 0, 0], ["Ru", "4f", "1/3", "2/3", 0.6632], ["O", "6h", 0.5108, 0.0216, 0.25], ["O", "12k", 0.1771, 0.3542, 0.5917]], "relaxed_in": "r²SCAN", "starting_structure": "a measured one from the Crystallography Open Database"}, "ground_state": {"method": "r²SCAN", "program": "our DFT code", "energy_above_hull_meV_per_atom": 0, "magnetic_order_without_4f_moments": "antiferromagnetic"}, "notes_on_the_results": {"notes": ["It was stopped before it finished.", "The remaining notes are on the crystal's structure and ground state.", "Without a U, the gap in r²SCAN of a compound with moments on an open d shell can be several times too narrow.", "The ground state leaves out spin–orbit coupling, which is strong on Ru, and can change or remove the moments, and with them the order and any gap."]}, "run_times": {"this_calculation": ["Our DFT code, HSE06 single point (60 atoms, 12 k-points, spin-polarised): 80 min on 16 vCPUs (AMD EPYC).", "Our DFT code, HSE06 DFPT permittivity and Born charges with their ground state, unfinished (60 atoms, 12 k-points, spin-polarised): 10 h on 32 vCPUs (AMD EPYC).", "Together these used 341 vCPU-hours."]}}